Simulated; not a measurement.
{"formula": "Nb2RuGa3", "space_group": "P6_3/mmc", "property": "orbital make-up of the electronic states", "method": {"name": "r²SCAN, with Löwdin's projections of the states", "program": "our DFT code", "known_error": "In our tests on 61 crystals, our DFT code and VASP agreed within 0.05 eV on a centre and 1 point on a share nine times in ten, but another choice of orbitals often changes a share by 10 to 60% of itself, and typically moves a centre by 0.1 eV, or by 0.3 for an early metal's d and 0.7 for a metal's p."}, "notes": ["Our DFT code projects the states on free atoms' orbitals, made orthogonal by Löwdin's method, and our own script averages over energy, so counts and shares are approximate.", "A shell's centre is the mean energy of the middle 80% of its filled states, over all its element's atoms, and its marks are the means around their 10% and 90% points. Its count includes its share of the bonds, so a formally empty shell has one too.", "Energies are from the Fermi level, and states are counted down to −12 eV, or −17 for Nb 4d, Ga 4s and Ga 4p. A shell may have gaps between its marks, so its centre is a mean and needn't be a level. Weight in a distant band can pull a mark far out, and the centre too.", "Densities of states are of both spins, and are converged to about 5%, except beside narrow peaks and in dips. Those at the Fermi level are averaged over about 0.1 eV, so beside a steep edge they take in its tail.", "The rest of the states lies in shells that aren't named, such as most elements' outer s, or in no orbital, as between the atoms. Most metals' empty p shells aren't projected on, so their neighbours' counts and shares take in part of that weight."], "structure": {"cell": {"a": 5.125, "c": 8.044}, "sites": [["Nb", "4f", "1/3", "2/3", 0.0701], ["Ru", "2a", 0, 0, 0], ["Ga", "6h", 0.8295, 0.659, 0.25]], "relaxed_in": "r²SCAN", "starting_structure": "a calculated one from the Alexandria database"}, "values": {"filled_shells": {"Nb 4d": {"electrons_per_atom": 4.2, "centre_eV": -1.99, "lower_mark_eV": -5.2, "upper_mark_eV": -0.4}, "Ru 4d": {"electrons_per_atom": 7.4, "centre_eV": -2.54, "lower_mark_eV": -4.8, "upper_mark_eV": -0.8}, "Ga 4s": {"electrons_per_atom": 0.9, "centre_eV": -7.61, "lower_mark_eV": -10.5, "upper_mark_eV": -3.1}, "Ga 4p": {"electrons_per_atom": 2.2, "centre_eV": -4.02, "lower_mark_eV": -8.6, "upper_mark_eV": -1.1}}, "states_at_the_fermi_level_per_eV_per_atom": 0.69, "mean_states_per_eV_per_atom_in_ranges_from_the_fermi_level": {"−1.5 to 0 eV": 0.74, "−0.3 to 0 eV": 0.58, "0 to 0.3 eV": 0.58, "0 to 1.5 eV": 0.46}, "shares_at_the_fermi_level_percent": {"Nb 4d": 58, "Ru 4d": 27, "Ga 4p": 11, "Ga 4s": 1, "the rest": 3}, "states_at_the_fermi_level_per_eV_per_atom_of_its_element": {"Nb 4d": 1.19, "Ru 4d": 1.13, "Ga 4s": 0.012, "Ga 4p": 0.15}}, "ground_state": {"method": "r²SCAN", "program": "our DFT code", "energy_above_hull_meV_per_atom": 43, "magnetic_order": "none"}, "notes_on_the_results": {"notes": ["Within 1.5 eV of the Fermi level the density of states, per eV and atom and averaged over about 0.1 eV, is highest (1.04) at −1.10 eV. Within 1.5 eV of the Fermi level it is lowest (0.29) at +1.15 eV."]}, "run_times": {"this_property": ["Our DFT code, r²SCAN single point with density of states (12 atoms, 320 k-points, 1,800-point k-mesh for the density of states): 24 s on 16 vCPUs (Intel Xeon)."]}}